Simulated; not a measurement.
{"material": "IrGa on Ge(110)", "family": "metallic compounds on silicon and germanium", "design": {"semiconductor": "Ge", "face": "(110)", "contact": "IrGa"}, "name": "IrGa on Ge(110)", "semiconductor": "Ge", "semiconductor_face": "(110)", "contact": "IrGa", "contact_structure": "relaxed from COD 1523837", "contact_space_group": "Pm-3m", "spin": "none, so any magnetic order is left out", "terminating_element": null, "segregated_element": null, "method": "Periodic cells of alternating semiconductor and contact, each with two interfaces and its own orientation of the contact, which takes the strain. The learned potential PET-MAD chose each cell's endings and arrangement. Our DFT code then relaxed all but the semiconductor's middle in r²SCAN (PAW, 480 eV). A barrier joins r²SCAN's Fermi level to the bulk's HSE06 band edges through the electrostatic potential in that middle, with spin–orbit coupling in the valence edge. It and the interface energy are means of the cell's two interfaces. The interface energy is against the bulk semiconductor and the strained contact, whose strain energy is the learned potential's, at the chemical potentials given, which are in the middle of any range that is left free, and against the pure element for any added atoms. That with no reservoir has each cell at the potentials that favour it least, of those that the two crystals allow. A relaxation has settled once its forces are under 0.12 eV/Å and the next step promises under 0.03 eV, or once they are under 0.35 eV/Å and two steps have gained under 0.03 eV.", "check_against_measurements": {"summary": "This method failed its comparison with measurements on such contacts. Against published barriers of 12 compound contacts on Si and Ge, half of them sputtered nitrides and most with one reading, it was 0.30 eV off (root mean square). The difference between two contacts was 0.36 eV off, which is worse than the 0.26 eV of predicting none, and had the right sign in only 7 of 18 pairs that differ by 0.2 eV or more. Three of the nitrides, including the worst miss, had an amorphous layer at the interface, which the calculation lacks, but it fails without them too. SiGe and interface energies are unchecked. So these values are this method's, and aren't known to be a real contact's.", "properties": {}}, "known_limit": "In the comparison with measurements, six of the seven contacts on Ge whose electron barriers were calculated under 0.35 eV measure 0.49 to 0.60 eV. So a low calculated electron barrier on Ge, or a high one for holes, is probably not a real contact's.", "notes": ["every interface is clean and at 0 K; the search lets the outer 3 to 4 Å of each crystal mix, which for a reactive metal can take up most or all of the contact, as that may be only 11 Å thick", "the search is short and can miss the lowest arrangement, and the barriers have no image lowering or band bending", "the k-mesh is shifted to leave out the zone's centre, so states at a band's very edge aren't sampled; a negative barrier means that the Fermi level lies in the band, and its size is rough", "VASP supplied the band edges' small steps from the k-mesh to the true extrema, and the spin–orbit shift"], "caution": "Some of these results are doubtful; see the notes after them.", "electron_barrier_eV": 0.7, "hole_barrier_eV": -0.04, "hse06_band_gap_eV": 0.65, "interface_energy_J_per_m2": 0.71, "interface_energy_with_no_reservoir_J_per_m2": 0.96, "values_are": "means over the cells", "cells_without_a_result": 0, "barrier_standard_error_eV": 0.08, "barrier_standard_error_is": "from the 0.14 eV by which such a contact's cells usually scatter", "chemical_potentials_against_the_elements_eV": {"Ge": 0.0, "Ir": -0.43, "Ga": -0.43}, "cells": [{"contact_face": "(100)", "contact_strains_percent": [-0.5, -6.2], "area_angstrom2": 68.3, "formula": "Ga38Ge80Ir32", "electron_barrier_eV": 0.67, "hole_barrier_eV": -0.02, "interface_energy_J_per_m2": 0.53, "k_mesh": [6, 2, 1], "largest_force_eV_per_angstrom": 0.095, "relaxation_settled": true, "thickest_mixed_layer_angstrom": 0.0, "contact_atoms": 70, "contact_atoms_over_3.6_angstrom_from_the_semiconductors": 46, "structure_from_the_learned_potential": {"lattice_angstrom": [[0.0, 5.676, 0.0], [-12.04, 0.0, 0.0], [-4.024, -0.012, 41.715]], "species": ["Ga", "Ga", "Ga", "Ga", "Ga", "Ga", "Ga", "Ga", "Ir", "Ir", "Ir", "Ir", "Ir", "Ir", "Ir", "Ir", "Ga", "Ge", "Ga", "Ga", "Ga", "Ga", "Ga", "Ga", "Ge", "Ge", "Ge", "Ge", "Ge", "Ge", "Ge", "Ge", "Ge", "Ge", "Ge", "Ge", "Ge", "Ge", "Ge", "Ge", "Ge", "Ge", "Ge", "Ge", "Ge", "Ge", "Ge", "Ge", "Ge", "Ge", "Ge", "Ge", "Ge", "Ge", "Ge", "Ge", "Ge", "Ge", "Ge", "Ge", "Ge", "Ge", "Ge", "Ge", "Ge", "Ge", "Ge", "Ge", "Ge", "Ge", "Ge", "Ge", "Ge", "Ge", "Ge", "Ge", "Ge", "Ge", "Ge", "Ge", "Ge", "Ge", "Ge", "Ge", "Ge", "Ge", "Ge", "Ge", "Ge", "Ge", "Ge", "Ge", "Ge", "Ge", "Ge", "Ge", "Ge", "Ge", "Ge", "Ge", "Ge", "Ge", "Ga", "Ga", "Ga", "Ga", "Ga", "Ga", "Ge", "Ga", "Ir", "Ir", "Ir", "Ir", "Ir", "Ir", "Ir", "Ir", "Ga", "Ga", "Ga", "Ga", "Ga", "Ga", "Ga", "Ga", "Ir", "Ir", "Ir", "Ir", "Ir", "Ir", "Ir", "Ir", "Ga", "Ga", "Ga", "Ga", "Ga", "Ga", "Ga", "Ga", "Ir", "Ir", "Ir", "Ir", "Ir", "Ir", "Ir", "Ir"], "cartesian_positions_angstrom": [[-7.014, 2.177, -17.644], [-1.021, 2.178, -17.643], [-10.037, 2.184, -17.64], [-7.043, 5.021, -17.639], [-4.016, 5.013, -17.636], [-0.992, 5.022, -17.637], [-10.037, 5.024, -17.623], [-4.016, 2.172, -17.608], [-5.548, 3.606, -16.008], [-2.483, 3.606, -16.002], [-8.532, 3.592, -15.982], [-11.538, 3.593, -15.983], [-5.54, 0.724, -15.938], [-8.524, 0.788, -15.938], [-11.549, 0.79, -15.939], [-2.493, 0.726, -15.934], [-4.019, 2.209, -14.515], [-10.036, 5.018, -14.472], [-4.016, 5.035, -14.384], [-6.947, 2.161, -14.378], [-1.085, 2.16, -14.374], [-0.94, 5.017, -14.366], [-7.092, 5.018, -14.366], [-10.037, 2.153, -14.363], [-4.009, 4.119, -12.111], [-10.03, 3.008, -12.073], [-6.084, 2.709, -12.058], [-0.095, 4.39, -12.053], [-1.932, 2.713, -12.055], [-7.922, 4.384, -12.056], [-10.032, 1.494, -10.1], [-4.011, 5.596, -10.09], [-2.022, 1.372, -10.029], [-6.0, 1.369, -10.028], [-8.035, 0.05, -10.03], [-12.028, 0.052, -10.025], [-6.014, 2.833, -8.039], [-2.011, 2.832, -8.039], [-10.032, 2.835, -8.036], [0.006, 4.265, -8.04], [-8.032, 4.266, -8.041], [-4.012, 4.257, -8.03], [-2.007, 1.419, -6.02], [-10.033, 1.419, -6.02], [-6.02, 1.419, -6.02], [0.0, 0.0, -6.02], [-8.027, 0.0, -6.02], [-4.013, 0.0, -6.02], [0.0, 4.257, -4.013], [-8.027, 4.257, -4.013], [-4.013, 4.257, -4.013], [-10.033, 2.838, -4.013], [-6.02, 2.838, -4.013], [-2.007, 2.838, -4.013], [-10.033, 1.419, -2.007], [-6.02, 1.419, -2.007], [-2.007, 1.419, -2.007], [-8.027, 0.0, -2.007], [-4.013, 0.0, -2.007], [0.0, 0.0, -2.007], [-8.027, 4.257, 0.0], [-4.013, 4.257, 0.0], [0.0, 4.257, 0.0], [-6.02, 2.838, 0.0], [-2.007, 2.838, 0.0], [-10.033, 2.838, 0.0], [-6.02, 1.419, 2.007], [-2.007, 1.419, 2.007], [-10.033, 1.419, 2.007], [-4.013, 0.0, 2.007], [0.0, 0.0, 2.007], [-8.027, 0.0, 2.007], [-4.013, 4.257, 4.013], [0.0, 4.257, 4.013], [-8.027, 4.257, 4.013], [-2.007, 2.838, 4.013], [-10.033, 2.838, 4.013], [-6.02, 2.838, 4.013], [-2.007, 1.419, 6.02], [-10.033, 1.419, 6.02], [-6.02, 1.419, 6.02], [0.0, 0.0, 6.02], [-8.027, 0.0, 6.02], [-4.013, 0.0, 6.02], [-8.03, 4.258, 8.031], [-0.01, 4.264, 8.04], [-4.011, 4.264, 8.04], [-2.01, 2.835, 8.036], [-6.03, 2.832, 8.039], [-10.032, 2.832, 8.039], [-4.008, 0.048, 10.027], [-0.016, 0.045, 10.03], [-6.043, 1.367, 10.026], [-10.022, 1.365, 10.026], [-8.032, 5.592, 10.095], [-2.011, 1.491, 10.099], [-5.952, 2.708, 12.052], [-4.117, 4.381, 12.052], [-11.943, 4.374, 12.053], [-10.106, 2.7, 12.059], [-2.012, 3.005, 12.072], [-8.03, 4.106, 12.109], [-2.02, 2.149, 14.36], [-11.117, 5.012, 14.364], [-4.962, 5.012, 14.363], [-5.111, 2.155, 14.37], [-10.97, 2.154, 14.377], [-8.04, 5.028, 14.381], [-2.02, 5.01, 14.465], [-8.046, 2.204, 14.508], [-6.519, 0.72, 15.929], [-0.51, 0.782, 15.936], [-3.532, 0.783, 15.934], [-9.563, 0.717, 15.935], [-3.524, 3.585, 15.98], [-0.519, 3.586, 15.982], [-6.508, 3.601, 15.999], [-9.574, 3.6, 16.006], [-8.041, 2.161, 17.602], [-2.023, 5.014, 17.619], [-5.017, 5.012, 17.632], [-8.04, 5.003, 17.632], [-11.068, 5.012, 17.636], [-2.022, 2.174, 17.636], [-5.046, 2.167, 17.637], [-11.038, 2.167, 17.64], [-9.542, 0.749, 19.225], [-6.542, 0.749, 19.223], [-3.527, 0.751, 19.225], [-0.519, 0.751, 19.227], [-9.544, 3.587, 19.247], [-6.54, 3.586, 19.246], [-3.528, 3.588, 19.246], [-0.518, 3.588, 19.247], [-11.05, 2.162, 20.855], [-8.041, 2.162, 20.855], [-5.033, 2.162, 20.855], [-2.023, 2.165, 20.855], [-11.048, 5.013, 20.855], [-8.041, 5.011, 20.855], [-5.035, 5.013, 20.855], [-2.023, 5.013, 20.855], [-9.541, 0.747, 22.485], [-6.541, 0.747, 22.486], [-3.526, 0.75, 22.484], [-0.518, 0.75, 22.483], [-9.543, 3.586, 22.463], [-6.539, 3.586, 22.464], [-3.527, 3.587, 22.465], [-0.517, 3.587, 22.464]]}, "structure_relaxed_in_r2scan": {"lattice_angstrom": [[0.0, 5.676, 0.0], [-12.04, 0.0, 0.0], [-4.016, -0.025, 41.397]], "species": ["Ga", "Ga", "Ga", "Ga", "Ga", "Ga", "Ga", "Ga", "Ir", "Ir", "Ir", "Ir", "Ir", "Ir", "Ir", "Ir", "Ga", "Ge", "Ga", "Ga", "Ga", "Ga", "Ga", "Ga", "Ge", "Ge", "Ge", "Ge", "Ge", "Ge", "Ge", "Ge", "Ge", "Ge", "Ge", "Ge", "Ge", "Ge", "Ge", "Ge", "Ge", "Ge", "Ge", "Ge", "Ge", "Ge", "Ge", "Ge", "Ge", "Ge", "Ge", "Ge", "Ge", "Ge", "Ge", "Ge", "Ge", "Ge", "Ge", "Ge", "Ge", "Ge", "Ge", "Ge", "Ge", "Ge", "Ge", "Ge", "Ge", "Ge", "Ge", "Ge", "Ge", "Ge", "Ge", "Ge", "Ge", "Ge", "Ge", "Ge", "Ge", "Ge", "Ge", "Ge", "Ge", "Ge", "Ge", "Ge", "Ge", "Ge", "Ge", "Ge", "Ge", "Ge", "Ge", "Ge", "Ge", "Ge", "Ge", "Ge", "Ge", "Ge", "Ga", "Ga", "Ga", "Ga", "Ga", "Ga", "Ge", "Ga", "Ir", "Ir", "Ir", "Ir", "Ir", "Ir", "Ir", "Ir", "Ga", "Ga", "Ga", "Ga", "Ga", "Ga", "Ga", "Ga", "Ir", "Ir", "Ir", "Ir", "Ir", "Ir", "Ir", "Ir", "Ga", "Ga", "Ga", "Ga", "Ga", "Ga", "Ga", "Ga", "Ir", "Ir", "Ir", "Ir", "Ir", "Ir", "Ir", "Ir"], "cartesian_positions_angstrom": [[-7.024, 2.223, -17.538], [-1.007, 2.223, -17.536], [-10.035, 2.237, -17.528], [-7.07, 5.066, -17.536], [-4.014, 5.052, -17.544], [-0.961, 5.065, -17.534], [-10.035, 5.075, -17.49], [-4.015, 2.213, -17.545], [-5.548, 3.641, -16.005], [-2.482, 3.64, -16.002], [-8.526, 3.649, -15.939], [-11.543, 3.648, -15.939], [-5.533, 0.751, -15.901], [-8.518, 0.856, -15.883], [-11.552, 0.856, -15.883], [-2.498, 0.75, -15.897], [-4.017, 2.247, -14.579], [-10.034, 5.102, -14.338], [-4.016, 5.054, -14.339], [-6.926, 2.201, -14.329], [-1.103, 2.201, -14.328], [-0.912, 5.062, -14.315], [-7.116, 5.062, -14.316], [-10.034, 2.231, -14.32], [-4.013, 4.092, -12.088], [-10.033, 3.037, -12.019], [-6.145, 2.734, -12.004], [-0.099, 4.42, -12.007], [-1.881, 2.736, -12.002], [-7.927, 4.42, -12.007], [-10.033, 1.498, -10.066], [-4.014, 5.572, -10.065], [-2.027, 1.356, -10.007], [-6.0, 1.356, -10.008], [-8.047, 0.06, -9.98], [-12.019, 0.06, -9.98], [-6.008, 2.829, -8.032], [-2.018, 2.829, -8.032], [-10.033, 2.839, -8.021], [0.005, 4.25, -8.024], [-8.031, 4.25, -8.024], [-4.013, 4.242, -8.014], [-2.007, 1.419, -6.02], [-10.033, 1.419, -6.02], [-6.02, 1.419, -6.02], [0.0, 0.0, -6.02], [-8.027, 0.0, -6.02], [-4.013, 0.0, -6.02], [0.0, 4.257, -4.013], [-8.027, 4.257, -4.013], [-4.013, 4.257, -4.013], [-10.033, 2.838, -4.013], [-6.02, 2.838, -4.013], [-2.007, 2.838, -4.013], [-10.033, 1.419, -2.007], [-6.02, 1.419, -2.007], [-2.007, 1.419, -2.007], [-8.027, 0.0, -2.007], [-4.013, 0.0, -2.007], [0.0, 0.0, -2.007], [-8.027, 4.257, 0.0], [-4.013, 4.257, 0.0], [0.0, 4.257, 0.0], [-6.02, 2.838, 0.0], [-2.007, 2.838, 0.0], [-10.033, 2.838, 0.0], [-6.02, 1.419, 2.007], [-2.007, 1.419, 2.007], [-10.033, 1.419, 2.007], [-4.013, 0.0, 2.007], [0.0, 0.0, 2.007], [-8.027, 0.0, 2.007], [-4.013, 4.257, 4.013], [0.0, 4.257, 4.013], [-8.027, 4.257, 4.013], [-2.007, 2.838, 4.013], [-10.033, 2.838, 4.013], [-6.02, 2.838, 4.013], [-2.007, 1.419, 6.02], [-10.033, 1.419, 6.02], [-6.02, 1.419, 6.02], [0.0, 0.0, 6.02], [-8.027, 0.0, 6.02], [-4.013, 0.0, 6.02], [-8.026, 4.24, 8.02], [-0.005, 4.247, 8.028], [-4.006, 4.247, 8.028], [-2.005, 2.836, 8.026], [-6.03, 2.828, 8.035], [-10.022, 2.828, 8.035], [-3.992, 0.055, 9.987], [-0.021, 0.054, 9.988], [-6.039, 1.353, 10.013], [-10.014, 1.352, 10.013], [-8.026, 5.571, 10.073], [-2.006, 1.493, 10.074], [-5.898, 2.728, 12.012], [-4.115, 4.408, 12.014], [-11.94, 4.406, 12.015], [-10.158, 2.725, 12.014], [-2.008, 3.03, 12.031], [-8.028, 4.083, 12.096], [-2.01, 2.215, 14.333], [-11.133, 5.042, 14.329], [-4.925, 5.042, 14.328], [-5.12, 2.183, 14.34], [-10.938, 2.182, 14.342], [-8.031, 5.032, 14.354], [-2.01, 5.083, 14.358], [-8.032, 2.227, 14.599], [-6.511, 0.729, 15.908], [-0.492, 0.837, 15.896], [-3.527, 0.837, 15.896], [-9.549, 0.728, 15.915], [-3.519, 3.628, 15.956], [-0.5, 3.628, 15.955], [-6.496, 3.62, 16.022], [-9.564, 3.619, 16.024], [-8.03, 2.19, 17.564], [-2.01, 5.054, 17.508], [-4.976, 5.045, 17.553], [-8.03, 5.032, 17.562], [-11.086, 5.044, 17.555], [-2.01, 2.214, 17.546], [-5.022, 2.2, 17.555], [-11.039, 2.2, 17.557], [-9.54, 0.775, 19.126], [-6.522, 0.776, 19.124], [-3.507, 0.789, 19.13], [-0.516, 0.789, 19.131], [-9.538, 3.617, 19.165], [-6.523, 3.618, 19.164], [-3.507, 3.627, 19.156], [-0.515, 3.627, 19.157], [-11.045, 2.196, 20.709], [-8.031, 2.188, 20.709], [-5.017, 2.196, 20.709], [-2.012, 2.201, 20.709], [-11.056, 5.044, 20.709], [-8.03, 5.042, 20.709], [-5.006, 5.044, 20.709], [-2.012, 5.05, 20.709], [-9.541, 0.774, 22.294], [-6.521, 0.774, 22.296], [-3.508, 0.788, 22.29], [-0.516, 0.788, 22.289], [-9.539, 3.616, 22.255], [-6.523, 3.616, 22.256], [-3.507, 3.626, 22.263], [-0.515, 3.626, 22.263]]}}, {"contact_face": "(100)", "contact_strains_percent": [4.9, -1.1], "area_angstrom2": 113.9, "formula": "Ga60Ge131Ir58", "electron_barrier_eV": 0.7, "hole_barrier_eV": -0.05, "interface_energy_J_per_m2": 0.79, "k_mesh": [4, 2, 1], "largest_force_eV_per_angstrom": 0.098, "relaxation_settled": true, "thickest_mixed_layer_angstrom": 0.0, "contact_atoms": 118, "contact_atoms_over_3.6_angstrom_from_the_semiconductors": 83, "structure_from_the_learned_potential": {"lattice_angstrom": [[-8.027, 5.676, 0.0], [-4.013, -11.351, 0.0], [0.887, -4.928, 41.687]], "species": ["Ga", "Ga", "Ga", "Ga", "Ga", "Ga", "Ga", "Ga", "Ga", "Ga", "Ga", "Ga", "Ir", "Ir", "Ir", "Ir", "Ir", "Ir", "Ir", "Ir", "Ir", "Ir", "Ir", "Ir", "Ga", "Ga", "Ga", "Ga", "Ga", "Ga", "Ga", "Ga", "Ga", "Ga", "Ga", "Ga", "Ge", "Ge", "Ge", "Ge", "Ge", "Ge", "Ge", "Ge", "Ge", "Ge", "Ge", "Ge", "Ge", "Ge", "Ge", "Ge", "Ge", "Ge", "Ge", "Ge", "Ge", "Ge", "Ge", "Ge", "Ge", "Ge", "Ge", "Ge", "Ge", "Ge", "Ge", "Ge", "Ge", "Ge", "Ge", "Ge", "Ge", "Ge", "Ge", "Ge", "Ge", "Ge", "Ge", "Ge", "Ge", "Ge", "Ge", "Ge", "Ge", "Ge", "Ge", "Ge", "Ge", "Ge", "Ge", "Ge", "Ge", "Ge", "Ge", "Ge", "Ge", "Ge", "Ge", "Ge", "Ge", "Ge", "Ge", "Ge", "Ge", "Ge", "Ge", "Ge", "Ge", "Ge", "Ge", "Ge", "Ge", "Ge", "Ge", "Ge", "Ge", "Ge", "Ge", "Ge", "Ge", "Ge", "Ge", "Ge", "Ge", "Ge", "Ge", "Ge", "Ge", "Ge", "Ge", "Ge", "Ge", "Ge", "Ge", "Ge", "Ge", "Ge", "Ge", "Ge", "Ge", "Ge", "Ge", "Ge", "Ge", "Ge", "Ge", "Ge", "Ge", "Ge", "Ge", "Ge", "Ge", "Ge", "Ge", "Ge", "Ge", "Ge", "Ge", "Ge", "Ge", "Ge", "Ge", "Ge", "Ge", "Ge", "Ge", "Ir", "Ir", "Ir", "Ir", "Ir", "Ir", "Ir", "Ir", "Ir", "Ir", "Ga", "Ga", "Ga", "Ga", "Ga", "Ga", "Ga", "Ga", "Ga", "Ga", "Ga", "Ga", "Ir", "Ir", "Ir", "Ir", "Ir", "Ir", "Ir", "Ir", "Ir", "Ir", "Ir", "Ir", "Ga", "Ga", "Ga", "Ga", "Ga", "Ga", "Ga", "Ga", "Ga", "Ga", "Ga", "Ga", "Ir", "Ir", "Ir", "Ir", "Ir", "Ir", "Ir", "Ir", "Ir", "Ir", "Ir", "Ir", "Ga", "Ga", "Ga", "Ga", "Ga", "Ga", "Ga", "Ga", "Ga", "Ga", "Ga", "Ga", "Ir", "Ir", "Ir", "Ir", "Ir", "Ir", "Ir", "Ir", "Ir", "Ir", "Ir", "Ir"], "cartesian_positions_angstrom": [[-3.799, -0.785, -17.439], [-1.776, -4.517, -17.44], [-4.869, -3.631, -17.435], [-6.799, 0.147, -17.424], [-5.786, -6.525, -17.434], [-2.812, 2.02, -17.405], [-7.863, -2.706, -17.429], [-5.792, 2.978, -17.384], [-0.766, -1.738, -17.392], [-2.794, -7.483, -17.372], [-8.887, -5.441, -17.224], [-3.648, -10.238, -17.186], [-4.849, -8.357, -15.971], [-8.897, -0.758, -15.987], [-6.773, -4.704, -15.943], [-3.7, -5.408, -15.939], [-2.957, -2.643, -15.936], [-5.944, -1.738, -15.914], [-7.827, -7.47, -15.893], [-6.751, 4.806, -15.869], [-7.79, 1.964, -15.888], [-1.77, 0.15, -15.847], [-4.772, 1.026, -15.878], [-10.161, -3.962, -14.542], [-7.932, -2.813, -14.683], [-0.882, -1.903, -14.588], [-2.928, -7.317, -14.556], [-5.614, -6.455, -14.415], [-5.83, 2.773, -14.397], [-4.98, -3.625, -14.391], [-6.738, -9.316, -14.375], [-3.858, -0.773, -14.376], [-1.869, -4.468, -14.329], [-7.052, -0.001, -14.298], [-8.557, -5.785, -14.116], [-4.064, -10.93, -13.913], [-9.989, -2.853, -12.334], [-7.813, -1.339, -12.203], [-4.216, -7.087, -12.178], [-1.98, -3.072, -12.099], [-5.859, -2.929, -12.098], [-6.208, -8.568, -12.043], [-8.118, 4.292, -12.019], [-3.889, -1.479, -12.025], [-6.012, 3.024, -11.975], [-8.044, -6.901, -11.938], [-10.062, -4.184, -10.146], [-4.033, -5.729, -10.106], [-6.006, 1.417, -10.1], [-7.964, -0.071, -10.076], [-1.972, -4.369, -10.035], [-3.999, -0.023, -10.054], [-5.978, -4.237, -10.034], [-0.054, 0.048, -10.02], [-2.064, 1.442, -10.006], [-8.031, -5.561, -9.954], [-10.045, -2.841, -8.066], [-1.998, -2.874, -8.056], [-6.018, 2.82, -8.054], [-4.02, -7.088, -8.047], [-5.992, -2.839, -8.022], [-8.025, 4.255, -8.035], [-8.009, -1.437, -8.033], [-3.996, -1.42, -8.029], [-6.039, -8.491, -8.012], [-8.046, -7.069, -8.02], [-6.02, -4.257, -6.02], [-6.02, 1.419, -6.02], [-2.007, -4.257, -6.02], [-2.007, 1.419, -6.02], [-10.033, -4.257, -6.02], [-4.013, 0.0, -6.02], [-8.027, -5.676, -6.02], [0.0, 0.0, -6.02], [-4.013, -5.676, -6.02], [-8.027, 0.0, -6.02], [-4.013, -1.419, -4.013], [-8.027, -7.095, -4.013], [-8.027, 4.257, -4.013], [-4.013, -7.095, -4.013], [-8.027, -1.419, -4.013], [-6.02, -8.514, -4.013], [-6.02, -2.838, -4.013], [-10.033, -2.838, -4.013], [-2.007, -2.838, -4.013], [-6.02, 2.838, -4.013], [-2.007, 1.419, -2.007], [-6.02, -4.257, -2.007], [-10.033, -4.257, -2.007], [-2.007, -4.257, -2.007], [-6.02, 1.419, -2.007], [-4.013, -5.676, -2.007], [-4.013, 0.0, -2.007], [-8.027, 0.0, -2.007], [0.0, 0.0, -2.007], [-8.027, -5.676, -2.007], [-4.013, -7.095, 0.0], [-4.013, -1.419, 0.0], [-8.027, -1.419, 0.0], [-8.027, 4.257, 0.0], [-8.027, -7.095, 0.0], [-2.007, -2.838, 0.0], [-6.02, -8.514, 0.0], [-6.02, 2.838, 0.0], [-10.033, -2.838, 0.0], [-6.02, -2.838, 0.0], [-2.007, -4.257, 2.007], [-2.007, 1.419, 2.007], [-6.02, 1.419, 2.007], [-10.033, -4.257, 2.007], [-6.02, -4.257, 2.007], [0.0, 0.0, 2.007], [-4.013, -5.676, 2.007], [-8.027, -5.676, 2.007], [-8.027, 0.0, 2.007], [-4.013, 0.0, 2.007], [-8.027, 4.257, 4.013], [-4.013, -7.095, 4.013], [-8.027, -7.095, 4.013], [-8.027, -1.419, 4.013], [-4.013, -1.419, 4.013], [-10.033, -2.838, 4.013], [-2.007, -2.838, 4.013], [-6.02, -2.838, 4.013], [-6.02, 2.838, 4.013], [-6.02, -8.514, 4.013], [-10.033, -4.257, 6.02], [-2.007, -4.257, 6.02], [-6.02, -4.257, 6.02], [-6.02, 1.419, 6.02], [-2.007, 1.419, 6.02], [-8.027, 0.0, 6.02], [0.0, 0.0, 6.02], [-4.013, 0.0, 6.02], [-8.027, -5.676, 6.02], [-4.013, -5.676, 6.02], [-5.989, -8.446, 7.932], [-8.042, -7.144, 7.95], [-3.936, -7.098, 8.023], [-6.077, 2.856, 8.023], [-8.012, -1.437, 8.056], [-2.03, -2.806, 8.056], [-4.059, -1.402, 8.07], [-9.986, -2.885, 8.073], [-8.054, 4.303, 8.08], [-6.021, -2.906, 8.088], [-6.03, -9.845, 9.882], [-4.09, 0.191, 9.956], [-8.038, -5.92, 10.024], [-8.058, -0.001, 10.055], [-3.881, -5.757, 10.075], [-5.995, -4.455, 10.06], [-6.143, 1.542, 10.089], [-4.049, -11.247, 10.09], [-1.985, -4.176, 10.097], [-9.918, -4.346, 10.088], [-5.565, -2.912, 11.974], [-5.963, -8.624, 11.982], [-8.102, -7.332, 12.119], [-3.862, -7.236, 12.127], [-4.445, -0.709, 12.194], [-1.953, -3.175, 12.423], [-8.147, -0.802, 12.42], [-9.234, -3.952, 12.479], [-6.153, 2.383, 12.477], [-0.563, -0.151, 12.523], [-5.508, -5.5, 12.957], [-2.602, -1.156, 13.709], [-6.212, 0.129, 13.747], [-9.996, -1.964, 13.766], [-7.127, -2.723, 13.862], [-7.823, -5.582, 13.857], [-7.918, 3.524, 13.877], [-4.068, -3.701, 13.903], [-9.131, 0.859, 14.042], [-10.87, -4.912, 14.064], [-5.808, -9.795, 14.082], [-4.071, 1.023, 14.882], [-9.752, -6.928, 15.01], [-6.872, -7.675, 15.094], [-4.96, -1.734, 15.13], [-3.13, -5.779, 15.159], [-3.943, -8.527, 15.188], [-6.922, 1.84, 15.414], [-5.944, -4.71, 15.425], [-8.0, -0.955, 15.444], [-8.962, -3.826, 15.433], [-1.945, -2.9, 15.457], [-0.821, -0.212, 15.505], [-3.009, -0.972, 16.773], [-4.809, 2.796, 16.74], [-4.876, -6.698, 16.814], [-5.873, -0.032, 16.816], [-10.012, -1.927, 16.844], [-7.851, -5.764, 16.835], [-6.976, -2.844, 16.873], [-3.968, -3.829, 16.857], [-5.903, -9.516, 16.888], [-7.858, 3.678, 16.938], [-10.924, -4.796, 16.928], [-8.963, 0.898, 16.96], [-8.938, -3.842, 18.308], [-5.93, -4.794, 18.322], [-2.95, -5.701, 18.307], [-9.885, -6.696, 18.258], [-6.883, -7.637, 18.302], [-3.936, -8.602, 18.312], [-6.894, 1.806, 18.343], [-3.883, 0.918, 18.263], [-0.92, -0.064, 18.328], [-7.95, -0.977, 18.355], [-4.924, -1.945, 18.289], [-1.931, -2.843, 18.316], [-7.932, -5.742, 19.787], [-4.91, -6.678, 19.826], [-9.973, -1.935, 19.8], [-4.902, 2.776, 19.771], [-5.912, -9.532, 19.852], [-10.931, -4.799, 19.843], [-5.884, -0.057, 19.793], [-2.923, -0.991, 19.793], [-7.929, 3.726, 19.832], [-6.941, -2.874, 19.812], [-3.924, -3.818, 19.814], [-8.951, 0.904, 19.863], [-8.94, -3.832, 21.271], [-5.941, -4.781, 21.279], [-2.902, -5.706, 21.302], [-9.93, -6.699, 21.282], [-6.93, -7.632, 21.284], [-3.93, -8.59, 21.308], [-6.917, 1.817, 21.294], [-3.918, 0.892, 21.298], [-0.89, -0.083, 21.33], [-7.931, -0.983, 21.307], [-4.929, -1.934, 21.304], [-1.897, -2.873, 21.323], [-7.953, -5.739, 22.731], [-4.94, -6.668, 22.753], [-9.955, -1.941, 22.744], [-4.911, 2.755, 22.803], [-5.969, -9.536, 22.789], [-10.921, -4.79, 22.774], [-5.915, -0.031, 22.773], [-2.934, -0.999, 22.76], [-7.851, 3.682, 22.767], [-6.938, -2.887, 22.767], [-3.941, -3.827, 22.762], [-8.904, 0.897, 22.813]]}, "structure_relaxed_in_r2scan": {"lattice_angstrom": [[-8.027, 5.676, 0.0], [-4.013, -11.351, 0.0], [0.947, -4.91, 41.685]], "species": ["Ga", "Ga", "Ga", "Ga", "Ga", "Ga", "Ga", "Ga", "Ga", "Ga", "Ga", "Ga", "Ir", "Ir", "Ir", "Ir", "Ir", "Ir", "Ir", "Ir", "Ir", "Ir", "Ir", "Ir", "Ga", "Ga", "Ga", "Ga", "Ga", "Ga", "Ga", "Ga", "Ga", "Ga", "Ga", "Ga", "Ge", "Ge", "Ge", "Ge", "Ge", "Ge", "Ge", "Ge", "Ge", "Ge", "Ge", "Ge", "Ge", "Ge", "Ge", "Ge", "Ge", "Ge", "Ge", "Ge", "Ge", "Ge", "Ge", "Ge", "Ge", "Ge", "Ge", "Ge", "Ge", "Ge", "Ge", "Ge", "Ge", "Ge", "Ge", "Ge", "Ge", "Ge", "Ge", "Ge", "Ge", "Ge", "Ge", "Ge", "Ge", "Ge", "Ge", "Ge", "Ge", "Ge", "Ge", "Ge", "Ge", "Ge", "Ge", "Ge", "Ge", "Ge", "Ge", "Ge", "Ge", "Ge", "Ge", "Ge", "Ge", "Ge", "Ge", "Ge", "Ge", "Ge", "Ge", "Ge", "Ge", "Ge", "Ge", "Ge", "Ge", "Ge", "Ge", "Ge", "Ge", "Ge", "Ge", "Ge", "Ge", "Ge", "Ge", "Ge", "Ge", "Ge", "Ge", "Ge", "Ge", "Ge", "Ge", "Ge", "Ge", "Ge", "Ge", "Ge", "Ge", "Ge", "Ge", "Ge", "Ge", "Ge", "Ge", "Ge", "Ge", "Ge", "Ge", "Ge", "Ge", "Ge", "Ge", "Ge", "Ge", "Ge", "Ge", "Ge", "Ge", "Ge", "Ge", "Ge", "Ge", "Ge", "Ge", "Ge", "Ge", "Ge", "Ge", "Ir", "Ir", "Ir", "Ir", "Ir", "Ir", "Ir", "Ir", "Ir", "Ir", "Ga", "Ga", "Ga", "Ga", "Ga", "Ga", "Ga", "Ga", "Ga", "Ga", "Ga", "Ga", "Ir", "Ir", "Ir", "Ir", "Ir", "Ir", "Ir", "Ir", "Ir", "Ir", "Ir", "Ir", "Ga", "Ga", "Ga", "Ga", "Ga", "Ga", "Ga", "Ga", "Ga", "Ga", "Ga", "Ga", "Ir", "Ir", "Ir", "Ir", "Ir", "Ir", "Ir", "Ir", "Ir", "Ir", "Ir", "Ir", "Ga", "Ga", "Ga", "Ga", "Ga", "Ga", "Ga", "Ga", "Ga", "Ga", "Ga", "Ga", "Ir", "Ir", "Ir", "Ir", "Ir", "Ir", "Ir", "Ir", "Ir", "Ir", "Ir", "Ir"], "cartesian_positions_angstrom": [[-3.894, -0.798, -17.398], [-1.815, -4.553, -17.429], [-4.852, -3.695, -17.403], [-6.844, 0.134, -17.404], [-5.96, -6.526, -17.445], [-2.908, 2.019, -17.379], [-7.839, -2.72, -17.456], [-5.884, 3.018, -17.413], [-0.876, -1.734, -17.4], [-2.842, -7.467, -17.485], [-9.095, -5.14, -16.779], [-3.8, -10.202, -17.227], [-4.943, -8.246, -16.005], [-8.869, -0.806, -16.005], [-6.72, -4.693, -15.908], [-3.665, -5.468, -15.911], [-2.948, -2.663, -15.918], [-5.875, -1.761, -15.938], [-8.006, -7.477, -15.977], [-6.956, 4.808, -15.93], [-7.864, 1.96, -15.883], [-1.91, 0.167, -15.862], [-4.893, 1.037, -15.858], [-10.026, -4.388, -14.26], [-8.068, -2.868, -14.764], [-0.923, -1.888, -14.551], [-2.733, -7.788, -14.902], [-5.277, -6.392, -14.249], [-5.889, 2.896, -14.433], [-4.975, -3.61, -14.364], [-6.761, -9.204, -14.414], [-3.895, -0.728, -14.351], [-1.883, -4.529, -14.312], [-7.046, -0.007, -14.314], [-8.063, -5.86, -13.99], [-4.27, -10.847, -13.923], [-9.941, -2.866, -12.305], [-7.786, -1.306, -12.214], [-4.176, -7.138, -12.11], [-1.973, -3.115, -12.092], [-5.815, -2.912, -12.093], [-6.136, -8.68, -12.028], [-8.129, 4.321, -12.018], [-3.854, -1.46, -12.013], [-6.011, 3.052, -12.009], [-7.954, -6.998, -11.829], [-10.044, -4.182, -10.119], [-4.029, -5.749, -10.061], [-6.006, 1.431, -10.116], [-7.955, -0.066, -10.065], [-1.97, -4.381, -10.008], [-3.998, -0.023, -10.034], [-5.95, -4.228, -10.025], [-0.039, 0.041, -9.99], [-2.051, 1.405, -9.964], [-8.001, -5.549, -9.932], [-10.032, -2.834, -8.047], [-1.996, -2.865, -8.049], [-6.002, 2.819, -8.06], [-4.009, -7.1, -8.017], [-5.989, -2.838, -8.013], [-8.009, 4.24, -8.024], [-7.998, -1.437, -8.026], [-4.004, -1.424, -8.021], [-6.028, -8.486, -8.006], [-8.037, -7.07, -8.008], [-6.02, -4.257, -6.02], [-6.02, 1.419, -6.02], [-2.007, -4.257, -6.02], [-2.007, 1.419, -6.02], [-10.033, -4.257, -6.02], [-4.013, 0.0, -6.02], [-8.027, -5.676, -6.02], [0.0, 0.0, -6.02], [-4.013, -5.676, -6.02], [-8.027, 0.0, -6.02], [-4.013, -1.419, -4.013], [-8.027, -7.095, -4.013], [-8.027, 4.257, -4.013], [-4.013, -7.095, -4.013], [-8.027, -1.419, -4.013], [-6.02, -8.514, -4.013], [-6.02, -2.838, -4.013], [-10.033, -2.838, -4.013], [-2.007, -2.838, -4.013], [-6.02, 2.838, -4.013], [-2.007, 1.419, -2.007], [-6.02, -4.257, -2.007], [-10.033, -4.257, -2.007], [-2.007, -4.257, -2.007], [-6.02, 1.419, -2.007], [-4.013, -5.676, -2.007], [-4.013, 0.0, -2.007], [-8.027, 0.0, -2.007], [0.0, 0.0, -2.007], [-8.027, -5.676, -2.007], [-4.013, -7.095, 0.0], [-4.013, -1.419, 0.0], [-8.027, -1.419, 0.0], [-8.027, 4.257, 0.0], [-8.027, -7.095, 0.0], [-2.007, -2.838, 0.0], [-6.02, -8.514, 0.0], [-6.02, 2.838, 0.0], [-10.033, -2.838, 0.0], [-6.02, -2.838, 0.0], [-2.007, -4.257, 2.007], [-2.007, 1.419, 2.007], [-6.02, 1.419, 2.007], [-10.033, -4.257, 2.007], [-6.02, -4.257, 2.007], [0.0, 0.0, 2.007], [-4.013, -5.676, 2.007], [-8.027, -5.676, 2.007], [-8.027, 0.0, 2.007], [-4.013, 0.0, 2.007], [-8.027, 4.257, 4.013], [-4.013, -7.095, 4.013], [-8.027, -7.095, 4.013], [-8.027, -1.419, 4.013], [-4.013, -1.419, 4.013], [-10.033, -2.838, 4.013], [-2.007, -2.838, 4.013], [-6.02, -2.838, 4.013], [-6.02, 2.838, 4.013], [-6.02, -8.514, 4.013], [-10.033, -4.257, 6.02], [-2.007, -4.257, 6.02], [-6.02, -4.257, 6.02], [-6.02, 1.419, 6.02], [-2.007, 1.419, 6.02], [-8.027, 0.0, 6.02], [0.0, 0.0, 6.02], [-4.013, 0.0, 6.02], [-8.027, -5.676, 6.02], [-4.013, -5.676, 6.02], [-5.993, -8.441, 7.928], [-8.043, -7.153, 7.942], [-3.942, -7.101, 8.014], [-6.07, 2.847, 8.018], [-8.022, -1.438, 8.046], [-2.021, -2.795, 8.042], [-4.052, -1.406, 8.059], [-9.991, -2.878, 8.06], [-8.041, 4.294, 8.066], [-6.025, -2.886, 8.067], [-6.019, -9.837, 9.879], [-4.067, 0.197, 9.934], [-8.048, -5.918, 10.006], [-8.071, -0.004, 10.044], [-3.879, -5.746, 10.051], [-6.002, -4.468, 10.007], [-6.142, 1.524, 10.078], [-4.052, -11.255, 10.067], [-1.996, -4.162, 10.086], [-9.919, -4.339, 10.066], [-5.561, -2.944, 11.938], [-5.95, -8.602, 11.97], [-8.078, -7.325, 12.096], [-3.847, -7.228, 12.105], [-4.446, -0.744, 12.156], [-1.984, -3.208, 12.428], [-8.135, -0.81, 12.398], [-9.24, -3.946, 12.45], [-6.136, 2.397, 12.449], [-0.551, -0.143, 12.493], [-5.489, -5.492, 12.925], [-2.594, -1.152, 13.686], [-6.212, 0.117, 13.724], [-9.971, -1.964, 13.765], [-7.117, -2.732, 13.836], [-7.804, -5.569, 13.846], [-7.9, 3.536, 13.86], [-4.082, -3.705, 13.912], [-9.106, 0.851, 14.041], [-10.866, -4.9, 14.042], [-5.823, -9.807, 14.061], [-4.114, 1.121, 14.754], [-9.707, -6.951, 14.899], [-6.833, -7.668, 15.071], [-4.883, -1.652, 15.051], [-3.155, -5.796, 15.087], [-3.958, -8.52, 15.133], [-6.95, 1.843, 15.381], [-5.946, -4.696, 15.393], [-7.99, -0.966, 15.402], [-8.979, -3.829, 15.382], [-1.964, -2.922, 15.401], [-0.774, -0.195, 15.451], [-2.916, -0.992, 16.774], [-4.866, 2.8, 16.702], [-4.876, -6.699, 16.756], [-5.911, -0.049, 16.783], [-9.977, -1.926, 16.829], [-7.892, -5.747, 16.807], [-7.005, -2.864, 16.853], [-3.966, -3.817, 16.837], [-5.87, -9.521, 16.883], [-7.973, 3.675, 16.929], [-10.922, -4.794, 16.925], [-8.965, 0.891, 16.957], [-8.941, -3.847, 18.298], [-5.942, -4.798, 18.282], [-2.96, -5.712, 18.277], [-9.906, -6.717, 18.224], [-6.911, -7.642, 18.243], [-3.924, -8.589, 18.288], [-6.898, 1.819, 18.311], [-3.905, 0.906, 18.201], [-0.905, -0.057, 18.342], [-7.947, -0.98, 18.337], [-4.934, -1.922, 18.241], [-1.955, -2.869, 18.332], [-7.909, -5.758, 19.761], [-4.926, -6.681, 19.779], [-9.966, -1.949, 19.798], [-4.893, 2.76, 19.773], [-5.938, -9.523, 19.827], [-10.896, -4.821, 19.836], [-5.934, -0.046, 19.768], [-2.956, -0.976, 19.759], [-7.889, 3.705, 19.825], [-6.962, -2.881, 19.808], [-3.985, -3.817, 19.787], [-8.97, 0.892, 19.863], [-8.942, -3.841, 21.273], [-5.943, -4.786, 21.271], [-2.934, -5.708, 21.27], [-9.914, -6.735, 21.29], [-6.929, -7.646, 21.28], [-3.925, -8.592, 21.268], [-6.92, 1.83, 21.315], [-3.92, 0.872, 21.348], [-0.899, -0.086, 21.285], [-7.949, -0.979, 21.307], [-4.945, -1.916, 21.279], [-1.927, -2.872, 21.278], [-7.93, -5.732, 22.709], [-4.906, -6.672, 22.737], [-9.966, -1.947, 22.764], [-4.832, 2.714, 22.84], [-5.85, -9.528, 22.76], [-10.922, -4.798, 22.768], [-5.998, -0.048, 22.746], [-2.914, -1.045, 22.714], [-7.911, 3.69, 22.752], [-6.947, -2.889, 22.774], [-3.989, -3.826, 22.762], [-9.034, 0.902, 22.809]]}}, {"contact_face": "(100)", "contact_strains_percent": [6.1, -6.2], "area_angstrom2": 91.1, "formula": "Ga50Ge104Ir40", "electron_barrier_eV": 0.72, "hole_barrier_eV": -0.07, "interface_energy_J_per_m2": 0.81, "k_mesh": [6, 2, 1], "largest_force_eV_per_angstrom": 0.08, "relaxation_settled": true, "thickest_mixed_layer_angstrom": 0.0, "contact_atoms": 90, "contact_atoms_over_3.6_angstrom_from_the_semiconductors": 70, "structure_from_the_learned_potential": {"lattice_angstrom": [[0.0, 5.676, 0.0], [-16.053, 0.0, 0.0], [4.023, -0.006, 40.934]], "species": ["Ga", "Ga", "Ga", "Ga", "Ga", "Ga", "Ga", "Ga", "Ga", "Ga", "Ir", "Ir", "Ir", "Ir", "Ir", "Ir", "Ir", "Ir", "Ir", "Ir", "Ga", "Ga", "Ga", "Ga", "Ga", "Ga", "Ga", "Ga", "Ga", "Ga", "Ge", "Ge", "Ge", "Ge", "Ge", "Ge", "Ge", "Ge", "Ge", "Ge", "Ge", "Ge", "Ge", "Ge", "Ge", "Ge", "Ge", "Ge", "Ge", "Ge", "Ge", "Ge", "Ge", "Ge", "Ge", "Ge", "Ge", "Ge", "Ge", "Ge", "Ge", "Ge", "Ge", "Ge", "Ge", "Ge", "Ge", "Ge", "Ge", "Ge", "Ge", "Ge", "Ge", "Ge", "Ge", "Ge", "Ge", "Ge", "Ge", "Ge", "Ge", "Ge", "Ge", "Ge", "Ge", "Ge", "Ge", "Ge", "Ge", "Ge", "Ge", "Ge", "Ge", "Ge", "Ge", "Ge", "Ge", "Ge", "Ge", "Ge", "Ge", "Ge", "Ge", "Ge", "Ge", "Ge", "Ge", "Ge", "Ge", "Ge", "Ge", "Ge", "Ge", "Ge", "Ge", "Ge", "Ge", "Ge", "Ge", "Ge", "Ge", "Ge", "Ge", "Ge", "Ge", "Ge", "Ge", "Ge", "Ge", "Ge", "Ge", "Ge", "Ge", "Ge", "Ga", "Ga", "Ga", "Ga", "Ga", "Ga", "Ga", "Ga", "Ga", "Ga", "Ir", "Ir", "Ir", "Ir", "Ir", "Ir", "Ir", "Ir", "Ir", "Ir", "Ga", "Ga", "Ga", "Ga", "Ga", "Ga", "Ga", "Ga", "Ga", "Ga", "Ir", "Ir", "Ir", "Ir", "Ir", "Ir", "Ir", "Ir", "Ir", "Ir", "Ga", "Ga", "Ga", "Ga", "Ga", "Ga", "Ga", "Ga", "Ga", "Ga", "Ir", "Ir", "Ir", "Ir", "Ir", "Ir", "Ir", "Ir", "Ir", "Ir"], "cartesian_positions_angstrom": [[-0.374, 4.962, -17.466], [-3.64, 4.962, -17.465], [-10.031, 2.151, -17.456], [-6.784, 2.13, -17.447], [-13.282, 2.129, -17.449], [-10.032, 4.975, -17.436], [-6.8, 4.98, -17.429], [-13.266, 4.979, -17.43], [-3.625, 2.119, -17.432], [-0.39, 2.119, -17.432], [-2.007, 3.552, -15.96], [-11.692, 3.544, -15.96], [-2.006, 0.648, -15.964], [-8.367, 3.545, -15.954], [-11.658, 0.761, -15.92], [-8.406, 0.761, -15.917], [-14.876, 3.544, -15.912], [-5.188, 3.546, -15.911], [-14.854, 0.692, -15.826], [-5.211, 0.691, -15.823], [-10.034, 4.94, -14.587], [-3.497, 2.116, -14.453], [-0.517, 2.114, -14.45], [-10.034, 2.106, -14.405], [-0.379, 4.982, -14.374], [-13.126, 4.996, -14.376], [-3.632, 4.983, -14.371], [-13.332, 2.125, -14.364], [-6.94, 4.999, -14.371], [-6.733, 2.126, -14.363], [-2.003, 2.564, -12.157], [-10.032, 3.041, -12.132], [-0.038, 4.151, -12.077], [-12.126, 4.441, -12.074], [-3.969, 4.147, -12.076], [-7.936, 4.441, -12.074], [-13.975, 2.797, -12.039], [-6.088, 2.798, -12.036], [-10.032, 1.546, -10.106], [0.002, 5.599, -10.064], [-2.005, 1.32, -10.057], [-4.011, 5.599, -10.065], [-14.069, 1.403, -10.036], [-8.039, 0.088, -10.034], [-12.025, 0.088, -10.034], [-5.994, 1.401, -10.034], [-2.005, 2.8, -8.06], [-12.034, 4.283, -8.05], [-8.029, 4.283, -8.05], [-14.046, 2.835, -8.034], [-6.017, 2.836, -8.033], [-10.032, 2.857, -8.03], [-0.003, 4.241, -8.024], [-4.005, 4.241, -8.025], [-14.047, 1.419, -6.02], [-10.033, 1.419, -6.02], [-6.02, 1.419, -6.02], [-2.007, 1.419, -6.02], [-12.04, 0.0, -6.02], [-8.027, 0.0, -6.02], [-4.013, 0.0, -6.02], [0.0, 0.0, -6.02], [-12.04, 4.257, -4.013], [-8.027, 4.257, -4.013], [-4.013, 4.257, -4.013], [0.0, 4.257, -4.013], [-10.033, 2.838, -4.013], [-6.02, 2.838, -4.013], [-2.007, 2.838, -4.013], [-14.047, 2.838, -4.013], [-10.033, 1.419, -2.007], [-6.02, 1.419, -2.007], [-2.007, 1.419, -2.007], [-14.047, 1.419, -2.007], [-8.027, 0.0, -2.007], [-4.013, 0.0, -2.007], [0.0, 0.0, -2.007], [-12.04, 0.0, -2.007], [-8.027, 4.257, 0.0], [-4.013, 4.257, 0.0], [0.0, 4.257, 0.0], [-12.04, 4.257, 0.0], [-6.02, 2.838, 0.0], [-2.007, 2.838, 0.0], [-14.047, 2.838, 0.0], [-10.033, 2.838, 0.0], [-6.02, 1.419, 2.007], [-2.007, 1.419, 2.007], [-14.047, 1.419, 2.007], [-10.033, 1.419, 2.007], [-4.013, 0.0, 2.007], [0.0, 0.0, 2.007], [-12.04, 0.0, 2.007], [-8.027, 0.0, 2.007], [-4.013, 4.257, 4.013], [0.0, 4.257, 4.013], [-12.04, 4.257, 4.013], [-8.027, 4.257, 4.013], [-2.007, 2.838, 4.013], [-14.047, 2.838, 4.013], [-10.033, 2.838, 4.013], [-6.02, 2.838, 4.013], [-2.007, 1.419, 6.02], [-14.047, 1.419, 6.02], [-10.033, 1.419, 6.02], [-6.02, 1.419, 6.02], [0.0, 0.0, 6.02], [-12.04, 0.0, 6.02], [-8.027, 0.0, 6.02], [-4.013, 0.0, 6.02], [-12.046, 4.24, 8.024], [0.004, 4.24, 8.023], [-6.022, 2.855, 8.03], [-2.008, 2.835, 8.033], [-10.036, 2.834, 8.034], [-4.019, 4.282, 8.049], [-8.024, 4.281, 8.048], [-14.047, 2.8, 8.06], [-10.06, 1.394, 10.032], [-1.985, 1.399, 10.032], [-8.014, 0.083, 10.034], [-4.03, 0.085, 10.034], [-0.002, 5.596, 10.063], [-12.044, 5.592, 10.068], [-14.049, 1.314, 10.052], [-6.022, 1.542, 10.105], [-9.964, 2.788, 12.032], [-2.078, 2.798, 12.032], [-8.118, 4.43, 12.07], [-16.011, 4.141, 12.069], [-3.928, 4.438, 12.073], [-12.082, 4.133, 12.076], [-6.02, 3.039, 12.13], [-14.052, 2.553, 12.153], [-9.309, 2.119, 14.355], [-2.713, 2.12, 14.355], [-9.105, 4.993, 14.369], [-2.917, 4.993, 14.368], [-15.665, 4.977, 14.366], [-12.411, 4.979, 14.37], [-6.012, 2.103, 14.399], [-15.523, 2.113, 14.445], [-12.546, 2.114, 14.449], [-6.006, 4.935, 14.573], [-1.186, 0.689, 15.817], [-10.831, 0.688, 15.825], [-10.842, 3.543, 15.907], [-1.174, 3.542, 15.908], [-7.635, 0.756, 15.912], [-4.384, 0.758, 15.913], [-7.666, 3.541, 15.955], [-14.036, 0.642, 15.96], [-4.352, 3.54, 15.955], [-14.037, 3.549, 15.961], [-12.418, 2.114, 17.424], [-15.657, 2.113, 17.424], [-2.779, 4.976, 17.423], [-9.241, 4.975, 17.425], [-6.011, 4.972, 17.427], [-9.257, 2.123, 17.441], [-2.763, 2.123, 17.442], [-6.011, 2.144, 17.451], [-15.674, 4.957, 17.458], [-12.402, 4.956, 17.459], [-7.622, 3.55, 18.974], [-4.399, 3.55, 18.973], [-1.197, 3.544, 18.984], [-14.039, 3.54, 18.97], [-10.824, 3.544, 18.983], [-7.61, 0.709, 18.961], [-4.412, 0.71, 18.961], [-1.199, 0.708, 18.957], [-14.038, 0.707, 18.969], [-10.823, 0.708, 18.958], [-9.215, 4.972, 20.464], [-6.01, 4.966, 20.464], [-2.806, 4.972, 20.463], [-15.634, 4.965, 20.463], [-12.442, 4.964, 20.462], [-9.209, 2.123, 20.464], [-6.01, 2.134, 20.465], [-2.813, 2.123, 20.463], [-15.638, 2.122, 20.463], [-12.438, 2.122, 20.462], [-7.622, 3.55, 21.955], [-4.397, 3.55, 21.956], [-1.197, 3.545, 21.942], [-14.037, 3.541, 21.955], [-10.824, 3.544, 21.942], [-7.609, 0.71, 21.967], [-4.41, 0.71, 21.967], [-1.197, 0.708, 21.972], [-14.037, 0.707, 21.958], [-10.824, 0.708, 21.97]]}, "structure_relaxed_in_r2scan": {"lattice_angstrom": [[0.0, 5.676, 0.0], [-16.053, 0.0, 0.0], [4.02, -0.004, 40.852]], "species": ["Ga", "Ga", "Ga", "Ga", "Ga", "Ga", "Ga", "Ga", "Ga", "Ga", "Ir", "Ir", "Ir", "Ir", "Ir", "Ir", "Ir", "Ir", "Ir", "Ir", "Ga", "Ga", "Ga", "Ga", "Ga", "Ga", "Ga", "Ga", "Ga", "Ga", "Ge", "Ge", "Ge", "Ge", "Ge", "Ge", "Ge", "Ge", "Ge", "Ge", "Ge", "Ge", "Ge", "Ge", "Ge", "Ge", "Ge", "Ge", "Ge", "Ge", "Ge", "Ge", "Ge", "Ge", "Ge", "Ge", "Ge", "Ge", "Ge", "Ge", "Ge", "Ge", "Ge", "Ge", "Ge", "Ge", "Ge", "Ge", "Ge", "Ge", "Ge", "Ge", "Ge", "Ge", "Ge", "Ge", "Ge", "Ge", "Ge", "Ge", "Ge", "Ge", "Ge", "Ge", "Ge", "Ge", "Ge", "Ge", "Ge", "Ge", "Ge", "Ge", "Ge", "Ge", "Ge", "Ge", "Ge", "Ge", "Ge", "Ge", "Ge", "Ge", "Ge", "Ge", "Ge", "Ge", "Ge", "Ge", "Ge", "Ge", "Ge", "Ge", "Ge", "Ge", "Ge", "Ge", "Ge", "Ge", "Ge", "Ge", "Ge", "Ge", "Ge", "Ge", "Ge", "Ge", "Ge", "Ge", "Ge", "Ge", "Ge", "Ge", "Ge", "Ge", "Ga", "Ga", "Ga", "Ga", "Ga", "Ga", "Ga", "Ga", "Ga", "Ga", "Ir", "Ir", "Ir", "Ir", "Ir", "Ir", "Ir", "Ir", "Ir", "Ir", "Ga", "Ga", "Ga", "Ga", "Ga", "Ga", "Ga", "Ga", "Ga", "Ga", "Ir", "Ir", "Ir", "Ir", "Ir", "Ir", "Ir", "Ir", "Ir", "Ir", "Ga", "Ga", "Ga", "Ga", "Ga", "Ga", "Ga", "Ga", "Ga", "Ga", "Ir", "Ir", "Ir", "Ir", "Ir", "Ir", "Ir", "Ir", "Ir", "Ir"], "cartesian_positions_angstrom": [[-0.394, 4.958, -17.417], [-3.62, 4.958, -17.416], [-10.034, 2.153, -17.416], [-6.741, 2.126, -17.404], [-13.327, 2.126, -17.406], [-10.034, 4.975, -17.452], [-6.76, 4.979, -17.382], [-13.307, 4.979, -17.384], [-3.604, 2.116, -17.387], [-0.411, 2.116, -17.387], [-2.007, 3.557, -15.926], [-11.762, 3.542, -15.957], [-2.007, 0.642, -15.929], [-8.306, 3.542, -15.955], [-11.697, 0.768, -15.912], [-8.37, 0.768, -15.91], [-14.94, 3.54, -15.863], [-5.128, 3.54, -15.862], [-14.913, 0.685, -15.77], [-5.154, 0.686, -15.768], [-10.034, 4.942, -14.722], [-3.466, 2.107, -14.405], [-0.548, 2.107, -14.406], [-10.034, 2.115, -14.428], [-0.403, 4.975, -14.31], [-13.125, 5.015, -14.337], [-3.61, 4.975, -14.309], [-13.364, 2.126, -14.333], [-6.942, 5.014, -14.336], [-6.704, 2.126, -14.332], [-2.006, 2.521, -12.149], [-10.033, 3.067, -12.164], [-0.047, 4.155, -12.034], [-12.189, 4.433, -12.055], [-3.964, 4.155, -12.033], [-7.877, 4.432, -12.054], [-13.984, 2.768, -12.003], [-6.081, 2.767, -12.002], [-10.033, 1.571, -10.108], [-0.002, 5.587, -10.02], [-2.006, 1.31, -10.032], [-4.01, 5.587, -10.019], [-14.08, 1.385, -10.006], [-8.044, 0.095, -10.036], [-12.022, 0.095, -10.036], [-5.986, 1.384, -10.006], [-2.006, 2.796, -8.047], [-12.029, 4.286, -8.049], [-8.037, 4.286, -8.048], [-14.046, 2.842, -8.027], [-6.02, 2.842, -8.027], [-10.033, 2.866, -8.03], [-0.006, 4.224, -8.002], [-4.006, 4.224, -8.001], [-14.047, 1.419, -6.02], [-10.033, 1.419, -6.02], [-6.02, 1.419, -6.02], [-2.007, 1.419, -6.02], [-12.04, 0.0, -6.02], [-8.027, 0.0, -6.02], [-4.013, 0.0, -6.02], [0.0, 0.0, -6.02], [-12.04, 4.257, -4.013], [-8.027, 4.257, -4.013], [-4.013, 4.257, -4.013], [0.0, 4.257, -4.013], [-10.033, 2.838, -4.013], [-6.02, 2.838, -4.013], [-2.007, 2.838, -4.013], [-14.047, 2.838, -4.013], [-10.033, 1.419, -2.007], [-6.02, 1.419, -2.007], [-2.007, 1.419, -2.007], [-14.047, 1.419, -2.007], [-8.027, 0.0, -2.007], [-4.013, 0.0, -2.007], [0.0, 0.0, -2.007], [-12.04, 0.0, -2.007], [-8.027, 4.257, 0.0], [-4.013, 4.257, 0.0], [0.0, 4.257, 0.0], [-12.04, 4.257, 0.0], [-6.02, 2.838, 0.0], [-2.007, 2.838, 0.0], [-14.047, 2.838, 0.0], [-10.033, 2.838, 0.0], [-6.02, 1.419, 2.007], [-2.007, 1.419, 2.007], [-14.047, 1.419, 2.007], [-10.033, 1.419, 2.007], [-4.013, 0.0, 2.007], [0.0, 0.0, 2.007], [-12.04, 0.0, 2.007], [-8.027, 0.0, 2.007], [-4.013, 4.257, 4.013], [0.0, 4.257, 4.013], [-12.04, 4.257, 4.013], [-8.027, 4.257, 4.013], [-2.007, 2.838, 4.013], [-14.047, 2.838, 4.013], [-10.033, 2.838, 4.013], [-6.02, 2.838, 4.013], [-2.007, 1.419, 6.02], [-14.047, 1.419, 6.02], [-10.033, 1.419, 6.02], [-6.02, 1.419, 6.02], [0.0, 0.0, 6.02], [-12.04, 0.0, 6.02], [-8.027, 0.0, 6.02], [-4.013, 0.0, 6.02], [-12.048, 4.224, 8.005], [0.007, 4.224, 8.004], [-6.02, 2.865, 8.031], [-2.007, 2.842, 8.028], [-10.034, 2.84, 8.03], [-4.024, 4.287, 8.05], [-8.017, 4.286, 8.05], [-14.047, 2.794, 8.05], [-10.069, 1.382, 10.012], [-1.974, 1.386, 10.009], [-8.011, 0.093, 10.04], [-4.031, 0.094, 10.039], [0.001, 5.588, 10.023], [-12.046, 5.583, 10.028], [-14.048, 1.311, 10.038], [-6.021, 1.569, 10.11], [-9.972, 2.764, 12.01], [-2.068, 2.768, 12.007], [-8.177, 4.43, 12.059], [-16.006, 4.158, 12.04], [-3.864, 4.434, 12.06], [-12.09, 4.15, 12.046], [-6.02, 3.066, 12.166], [-14.054, 2.519, 12.159], [-9.341, 2.122, 14.34], [-2.688, 2.124, 14.338], [-9.103, 5.01, 14.347], [-2.928, 5.011, 14.345], [-15.649, 4.972, 14.321], [-12.436, 4.973, 14.325], [-6.014, 2.113, 14.43], [-15.501, 2.103, 14.415], [-12.579, 2.105, 14.424], [-6.012, 4.94, 14.724], [-1.145, 0.683, 15.776], [-10.885, 0.683, 15.782], [-10.909, 3.538, 15.873], [-1.119, 3.537, 15.87], [-7.671, 0.766, 15.918], [-4.357, 0.766, 15.92], [-7.729, 3.54, 15.966], [-14.043, 0.639, 15.942], [-4.296, 3.538, 15.966], [-14.044, 3.554, 15.939], [-12.442, 2.112, 17.396], [-15.643, 2.112, 17.395], [-2.747, 4.976, 17.393], [-9.28, 4.976, 17.394], [-6.013, 4.971, 17.463], [-9.299, 2.123, 17.415], [-2.728, 2.123, 17.415], [-6.013, 2.149, 17.431], [-15.66, 4.955, 17.424], [-12.425, 4.954, 17.425], [-7.641, 3.549, 18.952], [-4.385, 3.549, 18.953], [-1.175, 3.543, 18.948], [-14.042, 3.539, 18.941], [-10.853, 3.543, 18.947], [-7.649, 0.716, 18.932], [-4.376, 0.716, 18.934], [-1.171, 0.704, 18.923], [-14.043, 0.704, 18.938], [-10.859, 0.704, 18.923], [-9.235, 4.968, 20.431], [-6.013, 4.975, 20.435], [-2.792, 4.968, 20.433], [-15.624, 4.959, 20.429], [-12.458, 4.96, 20.428], [-9.236, 2.126, 20.431], [-6.013, 2.127, 20.435], [-2.792, 2.126, 20.433], [-15.63, 2.123, 20.429], [-12.453, 2.123, 20.428], [-7.643, 3.548, 21.912], [-4.385, 3.548, 21.914], [-1.172, 3.543, 21.914], [-14.04, 3.539, 21.919], [-10.856, 3.543, 21.913], [-7.656, 0.716, 21.931], [-4.371, 0.716, 21.933], [-1.163, 0.704, 21.938], [-14.041, 0.704, 21.92], [-10.866, 0.704, 21.938]]}}], "notes_on_the_results": {"notes": ["at hole barriers under 0.02 eV the Fermi level is inside r²SCAN's own valence band, whose holes may hold the barrier up", "the search could add or remove atoms at the chemical potentials given, as if from a reservoir, and the interface energy includes what that gained; had the two crystals been their only source, with pure elements left over, the same cells would give 0.96 J/m², or less if those elements reacted in turn"]}, "run_times": ["structure search with the learned potential PET-MAD, 5 runs (99 to 249 atoms): 608 to 1,372 s each on 16 vCPUs (AMD EPYC).", "r²SCAN relaxation in our DFT code (150 atoms): 292 s on 16 vCPUs (AMD EPYC).", "r²SCAN single point in our DFT code (150 atoms): 887 s on 16 vCPUs (AMD EPYC).", "r²SCAN relaxation in our DFT code, 2 runs (194 to 249 atoms): 472 to 570 s each on 60 vCPUs (AMD EPYC).", "r²SCAN single point in our DFT code, 2 runs (194 to 249 atoms): 228 to 291 s each on 60 vCPUs (AMD EPYC)."]}